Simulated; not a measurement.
{"formula": "Sc2ZrAl6", "space_group": "P6/mmm", "property": "orbital make-up of the electronic states", "method": {"name": "r²SCAN, with Löwdin's projections of the states", "program": "our DFT code", "known_error": "In our tests on 61 crystals, our DFT code and VASP agreed within 0.05 eV on a centre and 1 point on a share nine times in ten, but another choice of orbitals often changes a share by 10 to 60% of itself, and typically moves a centre by 0.1 eV, or by 0.3 for an early metal's d and 0.7 for a metal's p."}, "notes": ["Our DFT code projects the states on free atoms' orbitals, made orthogonal by Löwdin's method, and our own script averages over energy, so counts and shares are approximate.", "A shell's centre is the mean energy of the middle 80% of its filled states, over all its element's atoms, and its marks are the means around their 10% and 90% points. Its count includes its share of the bonds, so a formally empty shell has one too.", "Energies are from the Fermi level, and states are counted down to −17 eV. A shell may have gaps between its marks, so its centre is a mean and needn't be a level. Weight in a distant band can pull a mark far out, and the centre too.", "Densities of states are of both spins, and are converged to about 5%, except beside narrow peaks and in dips. Those at the Fermi level are averaged over about 0.1 eV, so beside a steep edge they take in its tail.", "The rest of the states lies in shells that aren't named, such as most elements' outer s, or in no orbital, as between the atoms. Most metals' empty p shells aren't projected on, so their neighbours' counts and shares take in part of that weight.", "The d shell of Sc is wide enough to take in part of the neighbours' states, so its weight in the filled states and at the Fermi level can be too high."], "values": {"filled_shells": {"Sc 3d": {"electrons_per_atom": 2.0, "centre_eV": -1.87, "lower_mark_eV": -5.3, "upper_mark_eV": -0.4}, "Zr 4d": {"electrons_per_atom": 3.3, "centre_eV": -2.25, "lower_mark_eV": -5.7, "upper_mark_eV": -0.5}, "Al 3p": {"electrons_per_atom": 2.3, "centre_eV": -3.4, "lower_mark_eV": -7.1, "upper_mark_eV": -1.1}}, "states_at_the_fermi_level_per_eV_per_atom": 0.3, "mean_states_per_eV_per_atom_in_ranges_from_the_fermi_level": {"−1.5 to 0 eV": 0.44, "−0.3 to 0 eV": 0.3, "0 to 0.3 eV": 0.33, "0 to 1.5 eV": 0.6}, "shares_at_the_fermi_level_percent": {"Sc 3d": 40, "Al 3p": 30, "Zr 4d": 22, "the rest": 8}, "states_at_the_fermi_level_per_eV_per_atom_of_its_element": {"Sc 3d": 0.54, "Zr 4d": 0.6, "Al 3p": 0.14}}, "structure": {"cell": {"a": 7.693, "c": 3.179}, "sites": [["Sc", "2c", "1/3", "2/3", 0], ["Zr", "1a", 0, 0, 0], ["Al", "6k", 0.3336, 0, 0.5]], "relaxed_in": "r²SCAN", "starting_structure": "a calculated one from the Alexandria database"}, "ground_state": {"method": "r²SCAN", "program": "our DFT code", "energy_above_hull_meV_per_atom": 51, "magnetic_order": "none"}, "notes_on_the_results": {"notes": ["Within 1.5 eV of the Fermi level the density of states, per eV and atom and averaged over about 0.1 eV, is highest (1.07) at +1.35 eV. Within 1.5 eV of the Fermi level it is lowest (0.30) at −0.10 eV."]}, "run_times": {"this_property": ["Our DFT code, r²SCAN single point with density of states (9 atoms, 396 k-points, 2,100-point k-mesh for the density of states): 9 s on 16 vCPUs (AMD EPYC)."]}}